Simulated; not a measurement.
{"formula": "Sr2LaCu4O8", "space_group": "Cmmm", "property": "orbital make-up of the electronic states", "method": {"name": "r²SCAN, with Löwdin's projections of the states", "program": "our DFT code", "known_error": "In our tests on 61 crystals, our DFT code and VASP agreed within 0.05 eV on a centre and 1 point on a share nine times in ten, but another choice of orbitals often changes a share by 10 to 60% of itself, and typically moves a centre by 0.1 eV, or by 0.3 for an early metal's d and 0.7 for a metal's p."}, "notes": ["Our DFT code projects the states on free atoms' orbitals, made orthogonal by Löwdin's method, and our own script averages over energy, so counts and shares are approximate.", "A shell's centre is the mean energy of the middle 80% of its filled states, over all its element's atoms, and its marks are the means around their 10% and 90% points. Its count includes its share of the bonds, so a formally empty shell has one too.", "What a shell has below the lowest energy that is counted, as in the 2s bands of N, O and F, is left out, so its count can be short.", "Energies are from the Fermi level, and states are counted down to −12 eV. A shell may have gaps between its marks, so its centre is a mean and needn't be a level. Weight in a distant band can pull a mark far out, and the centre too.", "Densities of states are of both spins, and are converged to about 5%, except beside narrow peaks and in dips. Those at the Fermi level are averaged over about 0.1 eV, so beside a steep edge they take in its tail.", "The rest of the states lies in shells that aren't named, such as most elements' outer s, or in no orbital, as between the atoms. Most metals' empty p shells aren't projected on, so their neighbours' counts and shares take in part of that weight.", "The empty d shell of Sr is projected on for the shares, and not for the counts.", "The d shells of Sr and La are wide enough to take in part of the neighbours' states, so their weight in the filled states and at the Fermi level can be too high.", "The f shell of La is empty in the free atom, so its count is mixed in from other states, and its weight in the filled states and at the Fermi level depends much on the projection.", "The remaining notes are on the crystal's structure and ground state.", "Without a U, r²SCAN can turn an insulating oxide or halide with moments into a metal.", "r²SCAN can give a metal moments that are too large, or that the real one lacks, and can choose the wrong order."], "values": {"filled_shells": {"La 5d": {"electrons_per_atom": 1.2, "centre_eV": -3.63, "lower_mark_eV": -5.7, "upper_mark_eV": -1.6}, "La 4f": {"electrons_per_atom": 0.3, "centre_eV": -2.37, "lower_mark_eV": -5.0, "upper_mark_eV": -1.0}, "Cu 3d": {"electrons_per_atom": 9.2, "centre_eV": -2.92, "lower_mark_eV": -5.2, "upper_mark_eV": -1.1}, "O 2p": {"electrons_per_atom": 5.1, "centre_eV": -3.27, "lower_mark_eV": -5.8, "upper_mark_eV": -1.1}}, "states_at_the_fermi_level_per_eV_per_atom": 0.15, "mean_states_per_eV_per_atom_in_ranges_from_the_fermi_level": {"−1.5 to 0 eV": 0.73, "−0.3 to 0 eV": 0.21, "0 to 0.3 eV": 0.12, "0 to 1.5 eV": 0.18}, "shares_at_the_fermi_level_percent": {"Cu 3d": 45, "O 2p": 44, "Sr 4d": 1, "the rest": 9}, "states_at_the_fermi_level_per_eV_per_atom_of_its_element": {"Sr 4d": 0.01, "La 5d": 0.007, "La 4f": 0.006, "Cu 3d": 0.25, "O 2p": 0.12}}, "structure": {"cell": {"a": 3.866, "b": 26.844, "c": 3.809}, "sites": [["Sr", "4i", 0, 0.1363, 0], ["La", "2a", 0, 0, 0], ["Cu", "4j", 0, 0.2866, 0.5], ["Cu", "4j", 0, 0.4324, 0.5], ["O", "4i", 0, 0.4403, 0], ["O", "4j", 0, 0.0605, 0.5], ["O", "4j", 0, 0.2167, 0.5], ["O", "4j", 0, 0.3538, 0.5]], "relaxed_in": "r²SCAN", "starting_structure": "a calculated one, made by putting other elements into a structure from the Materials Project or the Crystallography Open Database and relaxing it with the learned potential PET-OMat"}, "ground_state": {"method": "r²SCAN", "program": "our DFT code", "energy_above_hull_meV_per_atom": 23, "magnetic_order": "antiferromagnetic"}, "notes_on_the_results": {"notes": ["Within 1.5 eV of the Fermi level the density of states, per eV and atom and averaged over about 0.1 eV, is highest (1.77) at the lower end of that range. Within 1.5 eV of the Fermi level it is lowest (0.11) at +0.15 eV."]}, "run_times": {"this_property": ["Our DFT code, r²SCAN single point with density of states, 2 runs (30 atoms, 147 k-points, 720-point k-mesh for the density of states, spin-polarised): 3.1 to 3.5 min each on 16 vCPUs (AMD EPYC).", "Of these, the runs added for the analysis of the shells (methods run: r²SCAN) used 49 vCPU-minutes.", "Of these, the runs added for the analysis of the Fermi level (methods run: r²SCAN) used 56 vCPU-minutes.", "A calculation may also rest on runs that weren't added for it."]}}